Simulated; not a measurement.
{"property": "adsorption energy", "adsorbate": "Si(NMe2)4", "adsorbate_name": "tetrakis(dimethylamino)silane", "adsorbate_formula": "C8H24N4Si", "surface": "bare Cu(111)", "series": ["Adsorption of the dimethylaminosilanes on bare Cu(111), changing the number of amino groups", "Adsorption of the compounds SiX4 on bare Cu(111), changing the ligands", "Adsorption of the compounds M(NMe2)4 on bare Cu(111), changing the central atom M", "Adsorption of Si(NMe2)4 on the metals, nitrides and oxides that meet in selective deposition, changing the surface"], "definition": "The energy of the slab with one adsorbate, less those of the relaxed clean slab and the free adsorbate, so that a negative one means binding. It has no zero-point, thermal or spin–orbit term.", "method": "Plane-wave PAW DFT, with a dipole correction and Gaussian smearing of 0.2 eV, extrapolated to none. r²SCAN+rVV10 relaxed the slabs at a cutoff of 570 eV with a shifted 2×2 mesh, and their energies are single points with a shifted 4×4 mesh. rev-vdW-DF2 and vdW-DF2 each relaxed the lowest structure and its references again, with no search of its own (so a looser form may be lower in it) and with the slab scaled to its own lattice, at 510 eV (570 for vdW-DF2). The free adsorbate is in a box, at Γ with 0.01 eV of smearing, relaxed from a conformer that the learned potential OrbMol chose. The DFT code's cutoffs are the middle of a smooth edge, and its single points have its search for lower electronic states. The slab's runs have no spin.", "slab": "The slab was cut from the bulk crystal, with 4 atomic layers. The lowest 2 are held at the bulk's places. Its cell has 64 Cu, and one adsorbate on one side, which is 1.14 per nm².", "search": "The learned potential PET-MAD with D3 and another learned potential proposed poses from 240 starts and 48 further moves. DFT took a few steps in 10 trials, and went on to relax 4. The search was for the whole molecule, and didn't look for its reactions, whose products may lie much lower. Starts were put in contact, so a barrier may lie between the gas and a structure here.", "known_errors": "Against 16 measured energies of NH₃ and small organic molecules on Cu, Ag, Au and Pt, r²SCAN+rVV10 failed our check. It missed them by 0.22 eV on average (31% of their mean), always binding too strongly, and changes between like cases by 0.22 eV (42%). The other methods' errors in the energies were 11% in rev-vdW-DF2, 34% in vdW-DF2 and 55% in RPBE (4 cases). None of those adsorbates had Si. Against the RPA on its own structures, on Cu, Ru, Mo and TiN, r²SCAN+rVV10 bound molecules more strongly by 0.42 eV on average (44%, in 38 cases), and atoms and radicals by 0.45 eV (12%, in 17). rev-vdW-DF2 did so by 21% and 13%. In 70 random cases, two searches that were at least as thorough as this one differed by over 0.05 eV in five (by up to 1.2 eV, or about 50%), and in a sixth only one of them found a minimum with the molecule whole. So a lower structure is missed in a few per cent or more. In 25 cases, 1.3 to 2 times the area moved the energy by 0.02 eV on average (1%), and 0.19 at most. On ten metallic faces two more held layers moved CO's and O's energies by 0.06 eV on average (2%), and by 0.13 at most.", "adsorption_energy_eV": {"r²SCAN+rVV10": -1.03, "rev-vdW-DF2": -0.82, "vdW-DF2": -0.69}, "agreement": "The 3 functionals agree on the sign. They span 0.34 eV, or 33% of r²SCAN+rVV10's value.", "log10_of_the_desorption_rate_per_s": {"about": "Only an estimate, which takes the binding energy for the barrier. Its prefactor of 1e16 per second is assumed, and could be off by two or three powers of ten. Each 0.1 eV of error in the energy is about another, and r²SCAN+rVV10 mostly binds too strongly, so the true rate is probably higher, and may lie outside the range. A reaction may come first.", "150 °C": {"r²SCAN+rVV10": 4, "range_over_the_functionals": [4, 8]}, "300 °C": {"r²SCAN+rVV10": 7, "range_over_the_functionals": [7, 10]}}, "in_r²SCAN+rVV10": {"geometry": {"about": "A bond here is a distance within 0.4 Å of the sum of two covalent radii, or 0.3 Å with H, and a partial one within about 0.7 Å.", "binding": "Its H is near enough to the surface's Cu for a long or partial bond.", "bonds_to_the_surface": {"adsorbate H (which had bonds to 1 C) to surface Cu": {"ang": [2.01], "bond_index_ICOBI": [0.04]}}, "height_of_its_lowest_C_over_the_outermost_Cu_ang": 3.11, "its_most_changed_bonds_free_and_adsorbed_ang": {"C–H": [[1.101, 1.126], [1.098, 1.114], [1.099, 1.11], [1.09, 1.094]], "C–N": [[1.447, 1.431], [1.447, 1.439], [1.446, 1.443], [1.447, 1.446]], "Si–N": [[1.719, 1.729], [1.719, 1.726], [1.719, 1.715], [1.719, 1.715]]}, "largest_move_in_the_slab_but_for_H_ang": {"Cu": 0.02}, "shortest_distance_to_its_periodic_images_ang": 3.27}, "parts_of_the_energy_eV": {"straining_the_slab": 0.0, "straining_the_adsorbate": 0.08, "between_its_periodic_images_without_the_slab": -0.06, "joining_the_two_in_those_shapes": -1.05}, "rVV10's_term_within_the_whole_eV": -0.72, "bader_charges_e": {"net_on_the_adsorbate's_atoms": 0.01, "at_its_closest_bonds_before_and_after": {"adsorbate H (which had bonds to 1 C)": [-0.03, -0.05], "surface Cu": [-0.03, 0.01]}}, "dipole_of_the_free_adsorbate_debye": 0.0, "work_function_clean_and_covered_eV": [4.93, 3.83], "d_band_centre_of_the_clean_site_from_the_fermi_level_eV": {"Cu": -2.61}, "structure": {"about": "In Å, from the slab's nearest atom, with z along the outward normal.", "cell_ang": [[10.07, 0.0, 0.0], [-5.035, 8.721, 0.0], [0.0, 0.0, 27.0]], "adsorbate": ["Si -0.98 -2.03 4.48", "C 0.27 -1.60 6.95", "N -0.44 -2.48 6.05", "C -0.90 -3.68 6.70", "H -0.35 -1.30 7.81", "H 0.58 -0.69 6.43", "H 1.17 -2.08 7.35", "H -0.07 -4.23 7.14", "H -1.39 -4.34 5.97", "H -1.63 -3.47 7.50", "C -2.89 -0.37 5.57", "N -2.48 -1.22 4.47", "C -3.27 -1.01 3.28", "H -2.77 0.70 5.34", "H -3.95 -0.53 5.81", "H -2.31 -0.60 6.47", "H -3.25 0.04 2.93", "H -2.90 -1.63 2.46", "H -4.33 -1.27 3.44", "C 1.68 -1.33 3.88", "N 0.27 -0.99 3.89", "C -0.01 0.17 3.10", "H 2.29 -0.48 4.22", "H 2.04 -1.60 2.87", "H 1.87 -2.18 4.55", "H -1.05 0.47 3.18", "H 0.19 -0.02 2.00", "H 0.64 1.01 3.37", "C -2.47 -4.18 3.43", "N -1.22 -3.46 3.54", "C -0.10 -4.27 3.14", "H -2.42 -5.16 3.92", "H -2.72 -4.37 2.37", "H -3.29 -3.61 3.88", "H 0.83 -3.70 3.15", "H 0.02 -5.17 3.76", "H -0.24 -4.64 2.10"], "nearest_atoms_of_the_slab": ["Cu 0.00 0.00 0.00", "Cu 0.00 -4.37 -0.01", "Cu -2.53 -4.36 -0.01", "Cu -3.78 -2.18 -0.02", "Cu -2.53 0.00 -0.02", "Cu -1.26 -2.18 -0.02", "Cu -1.26 -6.55 -0.02", "Cu 1.26 -2.18 -0.02", "Cu 2.52 0.00 -0.02", "Cu 1.26 2.19 -0.02", "Cu 1.26 -6.54 -0.02", "Cu -5.04 -4.36 -0.01", "Cu -1.26 2.19 -0.02", "Cu 3.78 -2.18 -0.01", "Cu -5.04 0.00 -0.02", "Cu 2.52 -4.36 -0.02"]}}, "as_the_other_functionals_relaxed_it": {"rev-vdW-DF2": {"lattice_longer_by_percent": 1.3, "distance_from_its_H_to_Cu_ang": 2.11}, "vdW-DF2": {"lattice_longer_by_percent": 5.4, "binding": "No atom of it is within bonding distance of the surface, and it has no ordinary hydrogen bond.", "distance_from_its_H_to_Cu_ang": 2.38}}, "orbital_levels_from_the_vacuum_eV": {"about": "An empty level within 1.2 eV of the vacuum is left out.", "r²SCAN+rVV10": {"free_adsorbate": {"highest_filled": -4.72}}}, "runs_below": "They are those on the slab with its adsorbate, and any that ran out of memory. The references' had like inputs, and are left out with their warnings. The first steps were stopped after six on purpose, which the DFT code can call a failure.", "run_times": ["relaxations with a learned potential, and not DFT (101 atoms): 26 s on one shared H100.", "search for poses with the learned potential PET-MAD-S 1.6.0 and D3 (101 atoms): 1,096 s on 16 vCPUs (Intel Xeon).", "r²SCAN+rVV10 first steps from several poses in the DFT code, 3 runs (101 atoms): 576 to 1,134 s each on 8 vCPUs (AMD EPYC).", "r²SCAN+rVV10 relaxation, 4 runs (101 atoms): 308 to 468 s each on 8 vCPUs (AMD EPYC, Intel Xeon).", "r²SCAN+rVV10 single point, 2 runs (101 atoms): 346 to 708 s each on 16 vCPUs (AMD EPYC).", "rev-vdW-DF2 relaxation (101 atoms): 349 s on 8 vCPUs (AMD EPYC).", "rev-vdW-DF2 single point (101 atoms): 122 s on 16 vCPUs (AMD EPYC).", "vdW-DF2 relaxation (101 atoms): 469 s on 8 vCPUs (AMD EPYC).", "vdW-DF2 single point (101 atoms): 138 s on 16 vCPUs (AMD EPYC)."]}